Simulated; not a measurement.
{"formula": "Ag2MgGeTe4", "space_group": "I-42m", "property": "quasiparticle band gap", "method": {"name": "G₀W₀ from r²SCAN with the DFT code's correction for the incomplete basis, without phonons or spin–orbit coupling, but for the values that name the coupling", "program": "The DFT code, with the basis correction from", "known_error": "In our tests on 29 compounds of Ag, G₀W₀ from r²SCAN with the basis correction and the self-energy's diagonal alone missed 16 measured band gaps by 0.2 eV on average (by 7% in the median) and by 0.4 at worst, and was too wide in 4 and too narrow in 12. It lay from 0.27 eV below to 0.70 eV above the 13 measured optical gaps, which excitons can lower, and differed from them by 9% in the median. Spin–orbit coupling was included in those tests."}, "notes": ["For the gap with spin–orbit coupling, each band edge is moved as the coupling moves it in r²SCAN.", "The remaining notes are on the crystal's structure and ground state.", "The ground state's two gaps alone don't show whether spin–orbit coupling has inverted the bands."], "values": {"band_gap_eV": 0.96, "gap_type": "direct", "valence_top_at": "Γ", "conduction_bottom_at": "Γ", "least_direct_gap_eV": 0.96, "numerical_error_eV": 0.26, "quasiparticle_weight_at_valence_top": 0.71, "quasiparticle_weight_at_conduction_bottom": 0.73, "gap_between_the_same_states_in_r²SCAN_eV": 0.37, "gap_between_the_same_states_with_bare_exchange_eV": 5.6, "band_gap_with_spin_orbit_eV": 0.78, "least_direct_gap_with_spin_orbit_eV": 0.78}, "structure": {"cell": {"a": 6.314, "c": 12.623}, "sites": [["Ag", "4d", 0, 0.5, 0.25], ["Mg", "2a", 0, 0, 0], ["Ge", "2b", 0, 0, 0.5], ["Te", "8i", 0.2353, 0.2353, 0.3769]], "relaxed_in": "r²SCAN+rVV10", "starting_structure": "a calculated one, made by putting other elements into a structure from the Materials Project or the Crystallography Open Database and relaxing it with the learned potential PET-OMat"}, "ground_state": {"method": "r²SCAN+rVV10", "program": "dft", "energy_above_hull_meV_per_atom": 37, "band_gap_eV": 0.35, "band_gap_with_spin_orbit_eV": 0.16, "magnetic_order": "none"}, "notes_on_the_results": {"notes": ["G₀W₀ starts from r²SCAN without rVV10, whose gap on this structure is 0.37 eV.", "On 64 k-points, with the screening and the empty bands cut off at 100 eV, G₀W₀'s gap is an unconverged 0.76 eV between the final edge states. Extrapolating the mesh, from 32 and 64 points, changes that by +0.06 eV. The DFT code's own correction for the incomplete basis, taken from two further runs on that finer mesh, one without it and one with it and with the program's own choice of bands and screening cutoff, changes it by +0.14 eV. The numerical error is about ±0.26 eV, mostly from the basis. The basis's share of that error isn't measured for this crystal, but is taken as 40% of the correction, and at least 0.25 eV.", "The compact d levels of Ag converge very slowly with the basis in GW, so where they form a band edge, the gap rests on the DFT code's correction for that basis, and may be off by a few tenths of an eV.", "With the coupling, r²SCAN's least direct gap is 0.18 eV. Its bands are taken not to be inverted, since the states on the gap's two sides don't exchange their weights on the elements.", "As is usual, this G₀W₀ takes only the self-energy's diagonal, and linearises the quasiparticle equation. The weights Z are from the runs without the basis correction.", "The DFT code gives the quasiparticle levels and their correction for the basis, and our own scripts extrapolate them in k-points and interpolate them onto a denser mesh of k-points."]}, "run_times": {"this_property": ["G₀W₀@r²SCAN quasiparticle energies with their ground state (8 atoms, 32 k-points, 634 bands, 100 eV screening cutoff): 65 s on 4 vCPUs (Intel Xeon).", "G₀W₀@r²SCAN quasiparticle energies with their ground state (8 atoms, 4×4×4 k-mesh, 634 bands, 100 eV screening cutoff): 42 s on 16 vCPUs (Intel Xeon).", "r²SCAN+rVV10 single point with band energies, 2 runs (8 atoms, 5×5×5 k-mesh): 10 s (bands at 1 k-point) and 15 s (bands at 8 k-points) on 4 vCPUs (Intel Xeon 6975P-C).", "G₀W₀@r²SCAN quasiparticle energies without the basis correction, with their ground state (8 atoms, 4×4×4 k-mesh, 634 bands, 100 eV screening cutoff): 3.8 min on 4 vCPUs (Intel Xeon).", "G₀W₀@r²SCAN quasiparticle energies with the basis correction, with their ground state (8 atoms, 4×4×4 k-mesh, 384 bands, 100 eV screening cutoff): 3.0 min on 4 vCPUs (Intel Xeon).", "r²SCAN single point, 2 runs (8 atoms): 5 s (36 k-points) and 12 s (147 k-points) on 4 vCPUs.", "r²SCAN single point with band energies, 5 runs (8 atoms): from 11 s (5×5×5 k-mesh, bands at 1 k-point) to 15 s (5×5×5 k-mesh, bands at 61 k-points) on 4 vCPUs, summing to 65 s.", "r²SCAN+SOC single point with band energies (8 atoms, 75 k-points, with a search for the band edges over many further k-points): 40 s on 4 vCPUs (AMD EPYC 9R45).", "r²SCAN+SOC single point with band energies (8 atoms, 75 k-points, bands at 8 k-points): 27 s on 16 vCPUs (Intel Xeon).", "Together these used 60 vCPU-minutes."]}}